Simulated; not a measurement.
{"material": "amorphous SiO₂/largely crystalline HfO₂ with an oxide layer of 50% Ag and 50% Ba", "family": "dipole layers between amorphous silica and largely crystalline hafnia", "design": {"dopant": "Ag", "codopant": "Ba", "share": 50}, "added_cations_1e14_per_cm2": {"Ag": 3.63, "Ba": 3.63}, "method": "Learned potentials made this structure. NEP89 quenched the two films, and PET-MAD relaxed them, and then, with every mass set to 25 u, melted the middle of the stack at 5000 K, held it at 3200 K for 4.5 ps, cooled it to 1400 K in 9 ps and then to 100 K, and relaxed it. r²SCAN at 500 eV (PAW, Γ point, dipole correction) then relaxed it for up to 12 steps, towards 0.12 eV/Å. Atoms tagged 0 stayed where the potentials put them, and those tagged 2 moved as one body. The undoped stacks' and crystalline oxides' values were calculated beforehand in the DFT code, with the same PAW files. A threshold shift is the vacuum step of a blank, which is the same stack with a layer of HfO₂, less this stack's.", "check_against_measurements": "This method missed its check: for six elements, differences between mean shifts were 0.32 V off, where 0.25 was allowed and predicting no change gives 0.44. That supports a large change's direction, and not its size. The other quantities are unchecked. No measured shift was compared for Ag. No measured shift was compared for Ba.", "limits": "There is no silicon channel, gate metal or fixed charge, and the layer was put at the interface by hand. The potentials have no explicit long-range electrostatics. PET-MAD's energies favour large dipoles more than r²SCAN's do, so it probably exaggerates differences between layers. The slab's free faces can set its gap. The melt's height is fixed by an assumed volume for each oxide, which the added thickness mostly repeats.", "note": "This is one small glass. Its step scatters from glass to glass by 0.6 to 1.2 V, depending on the layer, so only the mean of many is a prediction. A state's shares are as the DFT code divides it among the atoms, and another division would give other shares.", "zero_of_the_shifts": "The blank only adds HfO₂ to HfO₂, which should shift nothing, yet its vacuum step lies 0.26 ± 0.05 V from that of the stack with no layer, for an unknown cause. So the zero of these shifts is unsure by about that much, and those from the blank were mostly more negative than the measured ones.", "threshold_shift_of_all_cells_V": {"mean": -1.157, "standard_error": 0.089, "cells": 121, "mean_from_the_stack_with_no_layer": -0.899}, "r2SCAN": {"vacuum_step_hafnia_less_silica_eV": -0.127, "slab_gap_eV": 1.968, "highest_filled_state_shares": {"Si": 0.0, "O": 0.96, "Hf": 0.04, "Ba": 0.0, "Ag": 0.0}, "lowest_empty_state_shares": {"Si": 0.02, "O": 0.35, "Hf": 0.04, "Ba": 0.05, "Ag": 0.54}, "threshold_shift_V": -1.714, "largest_force_left_eV_per_angstrom": 0.092, "dopants": {"Ag": {"effective_coordination_number": 2.54, "oxygen_bond_angstrom": 2.259, "share_of_its_oxygens_on_Si": 0.6, "share_of_its_oxygens_on_Hf": 0.5}, "Ba": {"effective_coordination_number": 4.97, "oxygen_bond_angstrom": 2.67, "share_of_its_oxygens_on_Si": 0.6, "share_of_its_oxygens_on_Hf": 0.6}}, "Si_O_Si_bridges": 41, "oxygens_on_one_Si": 17, "O_O_bonds": 0}, "structure_from_the_learned_potentials": {"cell_angstrom": [10.5, 10.5, 29.0], "elements": "Si O O O O Si Si O O O Si O Si O O Si Si O Si Si O O O O O O O Si O O Si O O O O O O O Si O Si Si O O Si O Si O O O O Si O O O O Si O O O Si O O Si O O Si O O Si Si Si O O O O Hf O O Hf Hf O O O O O Hf O O O O O Hf O O O Hf O O O O O O Hf O O Hf Hf Hf O O O O O Hf O O Hf Hf Hf O O Hf O O Hf O O O O Hf Hf O O Hf O Hf O Hf Hf O Hf Hf O O O Ba O Ba Ag O Ba Ag O Ag O Ag Ba", "tags": "11111010010010001101010101001101001111001001101010010010000111100101101111211121121112111212112221221111212212122111111222222121212211222212222211111111111111", "positions_angstrom": [[7.137, 5.276, 16.879], [6.599, 9.487, 12.342], [3.702, 6.662, 9.617], [10.045, 3.542, 14.655], [1.944, 8.061, 10.809], [1.683, 9.349, 5.838], [9.333, 6.613, 9.578], [3.358, 4.165, 8.434], [4.925, 0.256, 5.596], [9.345, 7.838, 10.664], [9.61, 0.079, 6.023], [5.833, 0.377, 8.063], [5.367, 1.156, 19.998], [0.012, 7.313, 8.715], [5.95, 8.423, 5.267], [5.747, 9.278, 8.333], [8.173, 2.083, 10.037], [1.715, 4.686, 15.056], [7.364, 8.308, 6.111], [6.324, 0.579, 11.961], [2.105, 6.207, 7.682], [0.912, 4.163, 12.517], [8.967, 1.576, 5.845], [5.832, 6.173, 16.603], [4.511, 8.769, 7.387], [5.42, 8.547, 9.724], [7.072, 8.589, 7.694], [4.584, 9.181, 5.793], [9.702, 1.529, 10.69], [3.427, 9.86, 10.019], [1.116, 0.447, 8.144], [6.74, 1.5, 13.216], [8.209, 4.13, 6.535], [3.106, 8.949, 5.115], [0.443, 6.708, 12.199], [1.868, 2.185, 14.262], [7.146, 0.883, 10.575], [4.662, 0.799, 11.848], [8.014, 2.541, 6.767], [8.266, 6.064, 8.435], [0.398, 8.15, 11.265], [0.682, 6.831, 7.31], [0.907, 7.991, 6.232], [1.904, 1.018, 11.569], [5.818, 8.057, 12.54], [1.533, 2.036, 8.129], [0.438, 0.497, 10.99], [8.243, 2.182, 8.339], [1.74, 5.118, 10.278], [2.145, 10.183, 7.15], [6.48, 2.259, 6.359], [3.383, 0.751, 10.827], [10.131, 0.107, 7.58], [10.202, 5.732, 6.654], [6.606, 10.452, 20.277], [7.892, 6.78, 5.942], [8.597, 5.654, 6.885], [3.987, 2.076, 7.169], [8.492, 9.428, 5.703], [9.729, 5.271, 10.442], [1.066, 3.538, 14.056], [6.959, 9.016, 16.478], [7.663, 3.438, 10.708], [5.31, 1.259, 6.8], [0.48, 10.253, 5.144], [3.557, 1.977, 9.785], [3.064, 2.584, 8.367], [0.916, 10.336, 9.601], [6.606, 6.718, 12.162], [2.675, 5.5, 9.002], [3.778, 8.24, 10.278], [0.559, 5.254, 11.38], [8.554, 0.337, 18.328], [1.38, 3.272, 19.257], [1.863, 9.304, 22.071], [9.471, 3.22, 17.453], [5.205, 8.077, 16.14], [3.777, 0.068, 20.191], [8.861, 9.304, 22.069], [3.493, 4.994, 16.151], [3.497, 9.683, 18.259], [3.613, 8.978, 23.884], [1.427, 8.597, 14.613], [0.511, 0.203, 20.042], [3.91, 9.625, 16.294], [1.858, 1.331, 21.869], [1.258, 7.769, 16.409], [4.134, 2.416, 19.88], [3.791, 4.341, 17.953], [5.362, 4.052, 22.069], [7.033, 5.276, 20.158], [8.863, 4.056, 22.073], [5.252, 4.118, 19.47], [4.588, 4.146, 14.832], [3.612, 1.285, 23.824], [0.111, 6.537, 23.834], [3.614, 10.417, 22.353], [10.346, 9.281, 16.747], [7.112, 6.536, 23.829], [1.863, 4.056, 22.068], [2.333, 0.836, 17.947], [8.614, 8.283, 19.202], [6.52, 2.417, 19.656], [6.821, 9.511, 18.477], [0.115, 3.726, 23.883], [1.239, 5.691, 17.457], [5.362, 7.832, 23.459], [0.111, 10.419, 22.354], [9.987, 4.877, 16.276], [7.111, 3.726, 23.885], [7.969, 4.9, 15.539], [0.111, 8.98, 23.882], [8.86, 1.332, 21.873], [3.657, 5.2, 20.25], [1.864, 5.108, 19.298], [10.182, 6.751, 15.631], [0.01, 5.565, 20.091], [7.788, 2.232, 17.935], [8.687, 6.308, 19.751], [8.861, 7.832, 23.46], [8.863, 6.583, 21.875], [3.613, 6.536, 23.831], [5.361, 2.58, 23.459], [5.36, 1.331, 21.873], [0.112, 1.286, 23.826], [2.139, 1.57, 19.802], [7.11, 8.977, 23.884], [5.136, 8.367, 18.316], [5.36, 6.579, 21.876], [7.125, 1.702, 16.24], [8.862, 2.581, 23.459], [1.861, 7.833, 23.463], [6.559, 4.02, 17.743], [8.454, 5.839, 17.75], [0.112, 5.171, 22.36], [5.363, 9.302, 22.067], [3.613, 5.17, 22.358], [7.113, 1.285, 23.83], [10.115, 9.601, 18.671], [7.112, 5.168, 22.358], [1.861, 6.583, 21.878], [1.862, 2.581, 23.455], [7.113, 10.419, 22.356], [3.612, 3.727, 23.883], [0.053, 9.649, 11.913], [5.382, 0.55, 18.311], [8.852, 8.709, 14.639], [3.278, 6.979, 15.999], [4.797, 1.458, 15.309], [0.578, 1.689, 16.818], [4.315, 8.107, 11.852], [6.834, 4.268, 13.206], [1.517, 0.149, 14.433], [5.444, 7.977, 14.139], [6.647, 5.553, 10.211], [1.788, 8.54, 18.295], [8.597, 1.824, 14.636], [2.788, 6.842, 13.369]]}, "structure_after_r2SCAN": {"cell_angstrom": [10.5, 10.5, 29.0], "elements": "Si O O O O Si Si O O O Si O Si O O Si Si O Si Si O O O O O O O Si O O Si O O O O O O O Si O Si Si O O Si O Si O O O O Si O O O O Si O O O Si O O Si O O Si O O Si Si Si O O O O Hf O O Hf Hf O O O O O Hf O O O O O Hf O O O Hf O O O O O O Hf O O Hf Hf Hf O O O O O Hf O O Hf Hf Hf O O Hf O O Hf O O O O Hf Hf O O Hf O Hf O Hf Hf O Hf Hf O O O Ba O Ba Ag O Ba Ag O Ag O Ag Ba", "tags": "11111010010010001101010101001101001111001001101010010010000111100101101111211121121112111212112221221111212212122111111222222121212211222212222211111111111111", "positions_angstrom": [[6.848, 5.258, 16.787], [6.586, 9.417, 12.304], [3.686, 6.674, 9.594], [10.148, 3.672, 14.832], [1.907, 8.073, 10.772], [1.683, 9.349, 5.838], [9.319, 6.621, 9.564], [3.358, 4.165, 8.434], [4.925, 0.256, 5.596], [9.299, 7.858, 10.625], [9.61, 0.079, 6.023], [5.833, 0.377, 8.063], [5.062, 1.192, 19.913], [0.012, 7.313, 8.715], [5.95, 8.423, 5.267], [5.747, 9.278, 8.333], [8.192, 2.035, 10.025], [2.018, 4.806, 14.747], [7.364, 8.308, 6.111], [6.36, 0.514, 11.931], [2.105, 6.207, 7.682], [0.754, 4.132, 12.494], [8.967, 1.576, 5.845], [5.539, 6.165, 16.475], [4.511, 8.769, 7.387], [5.411, 8.554, 9.717], [7.072, 8.589, 7.694], [4.584, 9.181, 5.793], [9.722, 1.527, 10.675], [3.414, 9.857, 9.974], [1.116, 0.447, 8.144], [6.816, 1.411, 13.183], [8.209, 4.13, 6.535], [3.106, 8.949, 5.115], [0.396, 6.712, 12.143], [1.804, 2.227, 14.247], [7.179, 0.818, 10.542], [4.694, 0.762, 11.817], [8.014, 2.541, 6.767], [8.266, 6.064, 8.435], [0.356, 8.155, 11.225], [0.682, 6.831, 7.31], [0.907, 7.991, 6.232], [1.928, 0.991, 11.56], [5.762, 8.01, 12.51], [1.533, 2.036, 8.129], [0.453, 0.491, 10.986], [8.243, 2.182, 8.339], [1.731, 5.105, 10.272], [2.145, 10.183, 7.15], [6.48, 2.259, 6.359], [3.401, 0.734, 10.808], [10.131, 0.107, 7.58], [10.202, 5.732, 6.654], [6.294, 10.487, 20.199], [7.892, 6.78, 5.942], [8.597, 5.654, 6.885], [3.987, 2.076, 7.169], [8.492, 9.428, 5.703], [9.71, 5.27, 10.4], [1.103, 3.649, 14.063], [6.71, 9.058, 16.438], [7.665, 3.384, 10.694], [5.31, 1.259, 6.8], [0.48, 10.253, 5.144], [3.571, 1.977, 9.781], [3.064, 2.584, 8.367], [0.918, 10.335, 9.592], [6.544, 6.666, 12.146], [2.675, 5.5, 9.002], [3.762, 8.238, 10.247], [0.526, 5.245, 11.359], [8.274, 0.339, 18.277], [1.092, 3.291, 19.147], [1.535, 9.333, 21.981], [9.148, 3.286, 17.513], [4.958, 8.142, 16.091], [3.478, 0.089, 20.089], [8.534, 9.333, 21.979], [3.652, 5.027, 16.015], [3.216, 9.72, 18.167], [3.286, 9.007, 23.794], [1.135, 8.713, 14.631], [0.208, 0.216, 19.965], [3.673, 9.672, 16.196], [1.531, 1.36, 21.779], [1.006, 7.739, 16.373], [3.815, 2.434, 19.775], [3.49, 4.392, 17.84], [5.034, 4.081, 21.979], [6.712, 5.297, 20.064], [8.535, 4.085, 21.983], [4.932, 4.14, 19.397], [4.75, 3.989, 14.828], [3.284, 1.314, 23.734], [-0.217, 6.566, 23.744], [3.286, 10.446, 22.263], [10.014, 9.146, 16.751], [6.785, 6.565, 23.739], [1.536, 4.085, 21.978], [2.011, 0.833, 17.874], [8.279, 8.295, 19.178], [6.206, 2.454, 19.598], [6.546, 9.516, 18.435], [-0.213, 3.755, 23.793], [0.827, 5.741, 17.409], [5.034, 7.86, 23.369], [-0.216, 10.448, 22.264], [9.661, 4.973, 16.348], [6.783, 3.755, 23.795], [7.717, 4.887, 15.481], [-0.216, 9.008, 23.792], [8.532, 1.361, 21.783], [3.334, 5.202, 20.159], [1.554, 5.128, 19.215], [9.98, 6.714, 15.445], [-0.314, 5.562, 20.005], [7.508, 2.246, 17.903], [8.367, 6.318, 19.702], [8.534, 7.861, 23.37], [8.536, 6.612, 21.785], [3.286, 6.564, 23.741], [5.034, 2.609, 23.369], [5.032, 1.36, 21.783], [-0.216, 1.314, 23.736], [1.826, 1.588, 19.722], [6.783, 9.006, 23.794], [4.862, 8.383, 18.228], [5.032, 6.608, 21.786], [7.021, 1.746, 16.136], [8.534, 2.609, 23.369], [1.534, 7.862, 23.373], [6.248, 4.024, 17.651], [8.097, 5.922, 17.666], [-0.215, 5.2, 22.27], [5.035, 9.331, 21.977], [3.285, 5.198, 22.268], [6.785, 1.314, 23.74], [9.79, 9.588, 18.636], [6.785, 5.197, 22.268], [1.533, 6.612, 21.788], [1.535, 2.61, 23.365], [6.786, 10.448, 22.266], [3.284, 3.756, 23.793], [0.037, 9.649, 11.886], [5.117, 0.588, 18.216], [8.639, 8.726, 14.585], [3.078, 7.014, 15.963], [4.722, 1.407, 15.148], [0.287, 1.789, 16.803], [4.274, 8.101, 11.813], [6.808, 4.14, 13.181], [1.29, 0.261, 14.516], [5.333, 7.985, 14.097], [6.685, 5.419, 10.263], [1.564, 8.534, 18.224], [8.704, 1.791, 14.728], [2.628, 7.092, 13.392]]}, "run_times": ["melt and quench of 2 cells with the learned potential PET-MAD, 64 runs (158 atoms): 1,926 to 5,491 s each on 4 vCPUs (AMD EPYC, Intel Xeon).", "r²SCAN relaxation, 122 runs (158 atoms): 113 to 1,238 s each on 16 vCPUs (AMD EPYC, Intel Xeon).", "HSE06 single point, 3 runs (158 atoms): 436 to 869 s each on 16 vCPUs (AMD EPYC, Intel Xeon)."]}